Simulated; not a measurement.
{"property": "migration barrier of a dopant or an impurity", "host": "NiSi", "host_structure": "orthorhombic", "guest": "Al", "defect": "Al on a site of Ni, paired with a vacancy of Ni", "definition": "The highest point of the lowest path that was found on which the guest can travel without end in at least one direction, counted from the defect's lowest form (a form is a relaxed local minimum). As for diffusion in equilibrium, the path needn't pass through that form, though a guest that starts there has to get out of it first. Only paths on which the vacancy stays within 4.3 Å of the guest's site count, so the path has any way that the vacancy needs round the guest as well as their exchange. At most one host atom may be on a site of another element, and it has to stay near the guest. It leaves out the energy to form the vacancy.", "method": "Plane-wave PAW DFT in our DFT code, on the host's r²SCAN lattice, with the supercell fixed and all atoms free. Forms were relaxed from many starts and joined by climbing-image elastic bands, in r²SCAN at 420 eV, in 96 sites with 2×2×2 k-points. In all it took 74 relaxations and 106 bands in r²SCAN. r²SCAN's barrier is from single points on the deciding structures, at 520 eV with 4×4×4 k-points. It has no spin polarisation. There is no zero-point, thermal, spin–orbit or added dispersion term.", "known_errors": "r²SCAN missed 10 measured activation energies of solutes in Cu and Al by 0.23 eV on average (at worst 0.56 too low). No other host was checked. The search can miss a lower form or path. A second one, with other random starts and twice the effort, moved 3 of 97 barriers by over 0.1 eV. VASP, on the same structures, came within 0.02 eV of 18 r²SCAN barriers of closed-shell defects in hosts with a gap, on average, and 0.11 at worst.", "migration_barrier_eV": {"r2SCAN": 2.52}, "r2SCAN_barrier_is_for_travel": "along [0 1 0]", "highest_hop_in_which_the_guest_moves": {"top_over_the_lowest_form_eV": {"r2SCAN": 1.38}, "top_over_its_own_lower_end_in_r2SCAN_as_relaxed_eV": 1.12}, "directions": {"about": "These are r²SCAN's as relaxed, and those by extent count from form A. Directions and planes are in the conventional cell, and stand for their equivalents, which together may span more dimensions than one path does. All but the lowest had a lighter search, and so are upper bounds.", "r2SCAN_barriers_by_extent_of_travel_eV": {"along [0 1 0]": 2.49, "in all three dimensions": 2.72}}, "path": {"about": "Structures and energies here are r²SCAN's as relaxed, before the final single points, and energies count from form A. A letter stands for all of a form's copies by symmetry, and a hop may be taken either way. Up to five of the lowest forms are listed, with those on the path. Other atoms than those named may lie well off their sites.", "forms": {"A": {"r2SCAN_energy_eV": 0.0, "is": "Al on a site of Ni, with a site of Ni empty 3.9 Å from its own. Nearest to the guest are 6 Si at 2.43 to 2.58 Å and 4 Ni at 2.53 to 2.71 Å."}, "B": {"r2SCAN_energy_eV": 0.07, "is": "Al on a site of Ni, with a site of Ni empty 4.2 Å from its own. Nearest to the guest are 6 Si at 2.43 to 2.60 Å and 4 Ni at 2.57 to 2.74 Å."}, "C": {"r2SCAN_energy_eV": 0.09, "is": "Al 0.6 Å from a site of Si, with a site of Ni empty 2.3 Å from its own, and a host atom on another element's site. Nearest to the guest are 2 Ni at 2.33 to 2.37 Å, 5 Si at 2.56 to 2.89 Å and 3 Ni at 2.71 to 2.89 Å."}, "D": {"r2SCAN_energy_eV": 0.12, "is": "Al 0.6 Å from a site of Si, with a site of Ni empty 2.3 Å from its own, and a host atom on another element's site. Nearest to the guest are 2 Ni at 2.33 to 2.34 Å, 2 Ni at 2.54 to 2.58 Å and 4 Si at 2.65 to 2.84 Å."}, "E": {"r2SCAN_energy_eV": 0.13, "is": "Al on a site of Ni, with a site of Ni empty 4.3 Å from its own. Nearest to the guest are 6 Si at 2.42 to 2.57 Å and 4 Ni at 2.51 to 2.70 Å."}, "F": {"r2SCAN_energy_eV": 0.19, "is": "Al on a site of Ni, with a site of Ni empty 4.1 Å from its own. Nearest to the guest are 6 Si at 2.44 to 2.63 Å and 4 Ni at 2.50 to 2.65 Å."}, "G": {"r2SCAN_energy_eV": 0.21, "is": "Al on a site of Ni, with a site of Ni empty 3.4 Å from its own. Nearest to the guest are 6 Si at 2.44 to 2.57 Å and 4 Ni at 2.55 to 2.66 Å."}, "H": {"r2SCAN_energy_eV": 0.24, "is": "Al on a site of Ni, with a site of Ni empty 2.7 Å from its own. Nearest to the guest are 6 Si at 2.45 to 2.55 Å and 3 Ni at 2.54 to 2.62 Å."}, "I": {"r2SCAN_energy_eV": 1.57, "is": "Al on a site of Ni, with a site of Ni empty 3.9 Å from its own. Nearest to the guest are 1 Ni at 2.34 Å, 6 Si at 2.45 to 2.83 Å and 4 Ni at 2.55 to 2.71 Å."}}, "hops": [{"hop": 1, "between": ["A", "I"], "largest_moves": "Ni by 2.3 Å", "r2SCAN_energies_along_it_eV": [0.0, 0.44, 1.63, 2.49, 2.14, 1.74, 1.57], "is_the_highest": true}, {"hop": 2, "between": ["A", "F"], "largest_moves": "Ni by 2.7 Å", "r2SCAN_energies_along_it_eV": [0.0, 0.38, 1.15, 2.12, 2.38, 2.29, 1.79, 1.15, 0.36, 0.19]}, {"hop": 3, "between": ["F", "E"], "largest_moves": "Ni by 2.8 Å", "r2SCAN_energies_along_it_eV": [0.19, 0.46, 1.16, 1.9, 2.09, 1.79, 1.0, 0.34, 0.13]}, {"hop": 4, "between": ["G", "E"], "largest_moves": "Ni by 2.7 Å", "r2SCAN_energies_along_it_eV": [0.21, 0.54, 1.42, 2.28, 2.44, 2.38, 2.4, 2.13, 1.07, 0.37, 0.13]}, {"hop": 5, "between": ["H", "G"], "largest_moves": "Ni by 2.8 Å", "r2SCAN_energies_along_it_eV": [0.24, 0.48, 1.15, 1.8, 2.09, 1.82, 1.11, 0.44, 0.22]}, {"hop": 6, "between": ["H", "H"], "largest_moves": "Al by 2.6 Å", "r2SCAN_energies_along_it_eV": [0.24, 0.44, 0.96, 1.36, 1.15, 0.71, 0.36, 0.24]}], "a_sequence_of_hops_that_repeats": [1, 1, 2, 3, 4, 5, 6, 5, 4, 3, 2], "at_the_highest_saddle": "Nearest to the guest are 6 Si at 2.49 to 2.72 Å and 5 Ni at 2.51 to 2.82 Å."}, "r2SCAN_as_relaxed_by_sites_in_the_supercell_eV": {"96": 2.5}, "structures": {"about": "The cells are the host's r²SCAN ones. The atoms are those within 4.5 Å of the guest, in Å from it, as r²SCAN relaxed them. The saddle needn't lie beside the lowest form.", "space_group": "Pnma (62)", "conventional_cell_ang": [[5.101, 0.0, 0.0], [0.0, 3.352, 0.0], [0.0, 0.0, 5.566]], "supercell_ang": [[0.0, 0.0, -11.131], [0.0, -10.057, -5.566], [-10.202, 0.0, -5.566]], "lowest_form": ["Al 0.00 0.00 0.00", "Si -1.80 -0.07 -1.62", "Si -1.00 -1.84 1.36", "Si 1.69 1.72 -0.63", "Ni 2.44 -0.05 0.68", "Si -0.90 1.71 1.65", "Si 1.66 -1.84 -0.58", "Si 0.87 0.06 2.43", "Ni -2.51 -0.05 0.67", "Ni -0.09 1.58 -2.09", "Ni -0.08 -1.74 -2.07", "Ni -0.01 3.21 0.05", "Ni -0.01 -3.43 0.03", "Si 0.87 -0.08 -3.36", "Si 3.41 -0.07 -1.50", "Ni -0.10 -1.70 3.51", "Si -3.51 1.61 -0.57", "Si -1.68 3.27 -1.48", "Si -3.51 -1.75 -0.55", "Ni 2.46 1.61 -2.79", "Si 0.88 3.22 2.29", "Ni 2.49 1.62 2.81", "Ni 2.46 -1.76 -2.77", "Si -1.67 -3.44 -1.49", "Ni 2.45 -1.75 2.80", "Si 0.86 -3.42 2.25", "Ni -2.65 1.64 -2.80", "Ni -2.56 3.25 0.72", "Ni -2.70 1.59 2.85", "Ni 2.55 3.31 0.73", "Ni -2.65 -1.81 -2.77", "Ni -2.67 -1.76 2.82", "Ni 2.55 -3.45 0.72", "Ni -2.58 -3.44 0.71", "Si -1.69 -0.07 4.06"], "highest_saddle": ["Al 0.00 0.00 0.00", "Si -1.80 -0.03 -1.72", "Ni 2.47 -0.03 0.45", "Si -0.97 1.73 1.55", "Si 1.64 1.74 -0.80", "Si 1.62 -1.81 -0.79", "Si -1.27 -1.98 1.00", "Ni -2.52 -0.01 0.55", "Ni -0.58 -0.65 2.57", "Si 1.31 0.16 2.37", "Ni -0.13 1.60 -2.25", "Ni -0.13 -1.70 -2.25", "Ni -0.05 3.20 -0.11", "Ni -0.05 -3.43 -0.20", "Si 0.81 -0.05 -3.56", "Si 3.38 -0.05 -1.72", "Si 0.77 -3.24 2.07", "Si 0.82 3.22 2.12", "Si -3.54 1.62 -0.72", "Si -3.54 -1.74 -0.70", "Ni 2.46 -1.78 2.62", "Si -1.69 3.31 -1.64", "Ni 2.57 1.85 2.67", "Ni 2.40 1.64 -2.97", "Ni 2.40 -1.74 -2.96", "Si -1.73 -3.44 -1.71", "Ni -2.60 3.27 0.56", "Ni 2.50 3.36 0.53", "Ni -2.82 1.65 2.70", "Ni -2.78 -1.76 2.69", "Ni 2.49 -3.40 0.55", "Ni -2.69 1.68 -2.93", "Ni -2.68 -1.74 -2.92", "Ni -2.70 -3.56 0.50"]}, "warnings_in_any_run_including_those_set_aside": {"cutoff_below_recommended": "The cutoff of 420 eV is below the recommended 500 eV.", "neb_end_point": "The last end point is roughly 0.008 eV above its minimum, with a residual force of 0.0865 eV/Å, so the barrier from this end point is underestimated.", "barrier_in_doubt": "The path is highest at an end point, so it has no barrier, to the accuracy of force_tolerance."}, "run_times": ["a stretch of the search, which is many r²SCAN relaxations and elastic bands, in our DFT code, 9 runs (95 atoms): 5,115 to 6,545 s each on 16 vCPUs (AMD EPYC).", "r²SCAN single point, at the higher cutoff and on the finer mesh, in our DFT code, 10 runs (95 atoms): 177 to 256 s each on 16 vCPUs (AMD EPYC)."]}